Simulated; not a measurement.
{"formula": "SrCaLa2S4", "space_group": "P2/m", "property": "Bader charges", "method": {"name": "r²SCAN+rVV10, with Bader's analysis of the density", "program": "our DFT code", "known_error": "In our tests on over 100 crystals, our DFT code's and VASP's mean charges of an element differed by 0.01 e in the median, and by about 0.3 e at most, in perchlorates, where our DFT code's match a calculation with all the electrons."}, "notes": ["A Bader charge is not an oxidation state: in a salt it's usually smaller, and in an alloy it also counts how the atoms share the space.", "Our own script averages the atoms' charges, and gives any maximum of the density on a bond between two like atoms of a non-metal or metalloid to those atoms.", "Electrons between the atoms, as in an electride, count as an atom's unless the density has a maximum there."], "values": {"mean_charges_e": {"Sr": 1.43, "Ca": 1.47, "La": 1.64, "S": -1.55}, "mean_basin_volumes_Å3": {"Sr": 18.0, "Ca": 13.8, "La": 22.7, "S": 30.8}}, "structure": {"cell": {"a": 7.134, "b": 4.114, "c": 7.228, "beta": 109.2}, "sites": [["Sr", "1a", 0, 0, 0], ["Ca", "1e", 0.5, 0.5, 0], ["La", "1f", 0, 0.5, 0.5], ["La", "1g", 0.5, 0, 0.5], ["S", "2m", 0.2589, 0, 0.7571], ["S", "2n", 0.2556, 0.5, 0.2479]], "relaxed_in": "r²SCAN+rVV10", "starting_structure": "a calculated one from the Alexandria database"}, "ground_state": {"method": "r²SCAN+rVV10", "program": "our DFT code", "energy_above_hull_meV_per_atom": 63, "magnetic_order": "none"}, "run_times": {"this_property": ["Our DFT code, r²SCAN+rVV10 single point with Bader charges (8 atoms, 420 k-points): 12 s on 16 vCPUs (AMD EPYC)."]}}